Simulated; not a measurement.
{"formula": "Sr3Al2MoO9", "space_group": "P-3m1", "property": "lattice thermal conductivity", "of": {"temperature_K": 600}, "method": {"name": "the phonons' Boltzmann equation with three-phonon, four-phonon and isotope scattering, and wave-like tunnelling between branches, on forces from r²SCAN", "program": "The DFT code, phono3py 4.13 and FourPhonon 1.3, with our own scripts for the force constants", "known_error": "In our test of r²SCAN near 300 K on 7 crystals with such strongly damped phonons, it was typically a factor of 1.4 from the measured value, and mostly too low."}, "notes": ["The crystal is taken as perfectly ordered, and any mixing of its elements on one kind of site, as in a solid solution, would usually lower the conductivity, and greatly if their masses differ widely.", "The conductivity is a mean over directions, for the perfect lattice as it is at 0 K, whether or not that survives to this temperature.", "The force constants were fitted to the forces in 84 randomly displaced supercells, with Born charges found by perturbation theory with r²SCAN.", "The strongest bonds set the cubic forces' share, which says little of a loosely held atom.", "The carriers' medians are weighted by the heat that each mode carries, and that of the free path needn't be the product of the other two. These medians follow whichever modes still carry the heat, so more scattering can raise them.", "Branches are counted from the lowest at each wavevector.", "The phonons' mesh has 567 wavevectors, and a listed mode's share of the heat is that of all its equivalent wavevectors together. The modes nearest Γ also stand for the longer waves that the mesh misses, so their shares, and those of the lowest frequencies, depend on the mesh.", "Tunnelling between branches is in the conductivity, and is left out of the shares of the heat and of the medians.", "An element's sites are numbered in the order in which the structure lists them.", "Wavevectors q are in the reciprocal axes of the conventional cell.", "The remaining notes are on the crystal's structure and ground state.", "The gap in r²SCAN is typically 20 to 30% too narrow, by our tests."], "caution": "Some of these results are doubtful; see the notes after them.", "values": {"conductivity_W_per_m_K": 4.5, "conductivity_by_axis_W_per_m_K": {"a": 4.5, "b": 4.5, "c": 4.5}, "isotopically_pure_conductivity_W_per_m_K": 4.5, "conductivity_in_100_nm_grains_W_per_m_K": 3.9, "conductivity_by_axis_within_one_100_nm_grain_W_per_m_K": {"a": 4.0, "b": 4.0, "c": 3.9}, "frequency_below_which_heat_is_carried_in_100_nm_grains_cm-1": {"50%": 130, "90%": 390}, "percent_of_heat_by_the_lowest_three_branches_in_100_nm_grains": 48, "lattice_thermal_diffusivity_mm2_per_s": 1.3, "isochoric_heat_capacity_MJ_per_m3_K": 3.38, "heat_carriers": {"median_free_path_nm": 5.9, "median_speed_km_per_s": 3.7, "median_lifetime_ps": 2.1, "percent_of_heat_capacity_that_carries_half_the_heat": 1.5}, "frequency_below_which_heat_is_carried_cm-1": {"50%": 101, "90%": 375}, "percent_of_heat_by_frequency_cm-1": {"0 to 50": 11, "50 to 100": 39, "100 to 150": 10, "150 to 200": 11, "200 to 250": 8, "250 to 300": 5, "300 to 350": 4, "350 to 400": 5, "400 to 450": 4, "over 450": 4}, "percent_of_heat_by_branch": {"1": 16, "2": 19, "3": 20, "4": 1, "5": 1, "6": 1, "7 to 45": 42}, "modes_that_carry_the_most_heat": [{"branch": 3, "at": "q = (1/9, 0, 0)", "equivalent_wavevectors": 6, "frequency_cm-1": 61, "speed_km_per_s": 7.5, "lifetime_ps": 9.0, "percent_of_heat": 7.0}, {"branch": 2, "at": "q = (1/9, 0, 0)", "equivalent_wavevectors": 6, "frequency_cm-1": 36, "speed_km_per_s": 4.5, "lifetime_ps": 12, "percent_of_heat": 3.4}, {"branch": 3, "at": "q = (0, 0, 1/7)", "equivalent_wavevectors": 2, "frequency_cm-1": 57, "speed_km_per_s": 7.7, "lifetime_ps": 12, "percent_of_heat": 3.2}, {"branch": 3, "at": "q = (1/9, 0, 1/7)", "equivalent_wavevectors": 6, "frequency_cm-1": 81, "speed_km_per_s": 6.9, "lifetime_ps": 5.1, "percent_of_heat": 2.9}, {"branch": 2, "at": "q = (1/9, 0, 1/7)", "equivalent_wavevectors": 6, "frequency_cm-1": 49, "speed_km_per_s": 4.6, "lifetime_ps": 10, "percent_of_heat": 2.6}, {"branch": 2, "at": "q = (0, 1/9, 1/7)", "equivalent_wavevectors": 6, "frequency_cm-1": 51, "speed_km_per_s": 4.4, "lifetime_ps": 10, "percent_of_heat": 2.4}, {"branch": 1, "at": "q = (0, 1/9, 1/7)", "equivalent_wavevectors": 6, "frequency_cm-1": 50, "speed_km_per_s": 4.4, "lifetime_ps": 10.0, "percent_of_heat": 2.3}, {"branch": 1, "at": "q = (1/9, 0, 0)", "equivalent_wavevectors": 6, "frequency_cm-1": 31, "speed_km_per_s": 4.0, "lifetime_ps": 9.6, "percent_of_heat": 2.2}], "heat_capacity_weighted_anharmonic_linewidth_percent_of_frequency": 4.4, "cubic_forces_at_classical_thermal_displacements_percent_of_harmonic": 18, "four_phonon_percent_of_heat_carrying_phonons_scattering": 13, "tunnelling_percent_of_conductivity": 24}, "structure": {"cell": {"a": 5.422, "c": 6.67}, "sites": [["Sr", "1a", 0, 0, 0], ["Sr", "2d", "1/3", "2/3", 0.3167], ["Al", "2d", "1/3", "2/3", 0.8526], ["Mo", "1b", 0, 0, 0.5], ["O", "3e", 0.5, 0, 0], ["O", "6i", 0.167, 0.833, 0.6651]], "relaxed_in": "r²SCAN", "starting_structure": "a calculated one from the Alexandria database"}, "ground_state": {"method": "r²SCAN", "program": "dft", "energy_above_hull_meV_per_atom": 2, "magnetic_order": "none"}, "notes_on_the_results": {"notes": ["The conductivity would be 13% higher without four-phonon scattering, and unchanged in the relaxation-time approximation.", "Our own correction for the longest sound waves, which phono3py's mesh samples poorly, gives 9% of the conductivity.", "The grains' walls are taken to scatter every phonon. The conductivity in grains includes 1.1 W/(m K) of tunnelling, which was calculated again with the walls' scattering added to the modes' widths. The values by axis within one grain include tunnelling.", "Tunnelling isn't calculated again for the mean values without four-phonon scattering and with one isotope of each element, but is held at 1.1 W/(m K).", "By the fitted force constants, the lowest optical mode at Γ is 129 cm⁻¹, moving the atoms mostly perpendicular to c, with 77% of its kinetic energy on Sr (70% on Sr1), 11% on Mo and 11% on O; and the lowest mode of the waves that double the cell, at A, is 87 cm⁻¹, moving the atoms mostly perpendicular to c, with 74% of its kinetic energy on Sr (50% on Sr1 and 24% on Sr2), 16% on O (11% on O2) and 11% on Al. A mode can be low because its atoms are heavy, so these shares needn't show which atom is held most loosely.", "At 600 K its phonons are strongly damped. Heat then also shifts their frequencies, which is left out, and can change the value by a third or more.", "A separate calculation of its harmonic spectrum, by frozen waves, found no imaginary mode at its own wavevectors."]}, "run_times": {"this_property": ["Drawing of randomly displaced supercells: 2 s on 4 vCPUs (AMD EPYC).", "r²SCAN single point, 68 runs: from 5 s (60 atoms, 2×2×2 k-mesh) to 26 s (75 atoms, 18 k-points) on 16 vCPUs (AMD EPYC), summing to 13 min.", "r²SCAN single point, 20 runs: from 10 s (45 atoms, 2×2×2 k-mesh) to 29 s (45 atoms, 12 k-points) on 4 vCPUs (AMD EPYC), summing to 5.9 min.", "r²SCAN DFPT permittivity and Born charges with their ground state (15 atoms, 100 k-points, further k-points of its own for the field's response): 27 s on 16 vCPUs (AMD EPYC).", "phono3py and FourPhonon, phonon Boltzmann transport with three-phonon scattering and randomly sampled four-phonon processes, after a fit of force constants to given forces (15 atoms, 567 three-phonon q-points): 5.9 min on 16 vCPUs (AMD EPYC).", "Together these used 5.4 vCPU-hours."]}}